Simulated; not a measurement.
{"property": "binding of a point defect to a dislocation", "host": "ZnO", "host_structure": "wurtzite", "dislocation": "threading edge (a-type) dislocation", "burgers_vector": "1/3⟨11-20⟩, 3.24 Å long", "line": "[0001]", "glide_plane": "{1-100}", "form": "8 ring (rings as seen along the line)", "defect": "Mg in place of Zn", "series": ["Substitutes for Zn, and its vacancy, at the threading edge (a-type) dislocation (8 ring) in ZnO, by defect", "Mg in place of Zn at the dislocations of ZnO, by dislocation"], "definition": "The defect's energy in the perfect crystal less that at its best place found at the core, each over the same cell without it, so that a positive value means attraction. The defect is defined by the atoms added and removed, and may take any shape. The main value has the Fermi level at the middle of each method's own gap, and on each side the charge that HSE06 makes stable there, among those found. The cores' own bands keep their filling.", "cell": "A periodic cell of 680 atoms, 10.4 Å long along the line, has two straight dislocations of opposite sign. Each lies 18 Å from the nearest other, and the cell was strained to cancel its mean stress, except along the line. One dislocation takes the defect.", "method": "Plane-wave PAW DFT in our DFT code, at 0 K, with no vibrations or spin–orbit coupling. Every run has a cutoff of 330 eV (the middle of its fade, and below the program's default for many elements) and Gaussian smearing of 0.01 eV. r²SCAN relaxed the structures, at its own lattice. The values in HSE06 and a dielectric-dependent r²SCAN hybrid (23.0% exact exchange, which is 1/ε∞ in r²SCAN) are single points on those. Each supercell's energy follows our DFT code's search for lower electronic states, magnetic ones included. The reference is a perfect supercell of 672 atoms with the same length along the line. Forces are under 0.02 eV/Å, at the k-point (¼, ¼, ¼). Charged cells have Kumagai and Oba's correction, with r²SCAN's static permittivity (a mean of 9.1), and the two cells are aligned by the potential at the atoms farthest from the cores. A charge counts only where our own test finds its carriers bound to the defect, and not spread through the cell or along a core. A carrier that only a hybrid's own relaxation would trap is missed.", "search": "At the core the learned potential PET-MAD made 62 relaxations, from unlike sites and from random leaps. At each charge of the main search another learned potential relaxed 42 starts. DFT relaxed 12 structures: the lowest of those and some sites picked for their strain or bonding, and at other charges its own lowest and some with a bond opened. The perfect crystal was searched likewise, with 3 in DFT.", "known_errors": "This kind of calculation missed its small check against measurements. In Si, r²SCAN binds neutral O 44% and neutral B 90% more strongly than measured, and neutral Au 53% more weakly, though measurements average over sites. A weaker check of sites, mostly against images of nitride alloys, passed with 9 of 10: in eight cases in GaN, AlN and diamond (four from one experiment) r²SCAN puts the solute on the observed side of the core, as its size alone would, and in GaN it picks the dislocation that gathers more Al, but not the one that gathers more Mg. Binding energies in other hosts, and the charge levels, are unchecked. In 15 repeats, a cell with 1.8 times the atoms changed r²SCAN's binding by 0.025 eV (3%) on average, and by up to 0.08 eV (20%) for a charged dopant in GaAs. In 5, a longer line changed it by 0.016 eV (1%) on average. In 29 random cases, two searches from different seeds, one twice as wide and neither with exchanges of atoms, gave main values within 0.05 eV in 25. For a vacancy and an interstitial in SiC they differed by 0.6 and 0.7 eV (19 and 66%). In 6 cases the energy at some charge differed by over 0.1 eV, so the other charges and the levels are less sure. On 67 bindings in 14 semiconductors, r²SCAN in VASP differed by 0.024 eV (2%) on average, and at most by 0.18 eV (43%), for Cu in InP. That leaves out five in which VASP ended in another spin state, and those in which it gave no value. In 58 tests of r²SCAN, PBEsol and RPBE on small cells, these settings gave forces within 0.5% of those at 600 eV with the default cores.", "charge": {"at_the_core": 0, "in_the_perfect_crystal": 0}, "binding_energy_eV": {"r²SCAN": 0.23, "HSE06": 0.21, "dielectric-dependent r²SCAN hybrid": 0.21}, "agreement": "All find attraction. They span 0.02 eV, or 9% of their mean size.", "by_charge": {"+2": {"r²SCAN at the core": "leaves holes in a band", "r²SCAN in the perfect crystal": "leaves holes in a band"}, "0": {"r²SCAN at the core": "5 O at 2.10–2.16 Å, 0.0 μB", "r²SCAN in the perfect crystal": "4 O at 1.96–1.97 Å, 0.0 μB", "binding_eV": {"r²SCAN": 0.23, "HSE06": 0.21}}, "−2": {"r²SCAN at the core": "changes the other dislocation's bonds, probably by passing carriers to it", "r²SCAN in the perfect crystal": "leaves electrons in a band"}}, "charge_levels": {"about": "Transitions between the charges that count, in eV above the perfect crystal's valence edge, so with no shallow, hydrogen-like ones. HSE06 has only the charges that r²SCAN makes stable, or nearly so, in or near its gap, at the core or in the crystal. The core's are given only within the window in which the clean core stays neutral, as judged by the clean array's bands and by opening or forming a bond to trap two carriers, with like trials of one.", "r²SCAN": {"crystal's_gap": 1.26, "in_the_perfect_crystal": "none found", "window": [0.18, 1.19], "at_the_core": "none found", "binding_eV_with_the_Fermi_level_at_the_window's_ends": [0.23, 0.23]}, "HSE06": {"crystal's_gap": 2.54, "in_the_perfect_crystal": "none found", "window": [0.21, 2.45], "at_the_core": "none found", "binding_eV_with_the_Fermi_level_at_the_window's_ends": [0.21, 0.21]}}, "by_place": {"about": "r²SCAN's binding at each unlike place that it relaxed, with the charge 0 there and in the perfect crystal. It leaves out 1 where the defect didn't hold that charge or the other dislocation changed, which may be lower.", "columns": ["x from the core's middle (Å)", "y", "the clean site's volume (% over the crystal's)", "nearest atoms", "binding (eV)"], "rows": [[1.4, 1.5, 3.1, "5 O at 2.10–2.16 Å", 0.23], [-0.2, 2.6, 6.0, "4 O at 2.00–2.09 Å", 0.01], [13.5, 3.1, 0.4, "4 O at 1.96–1.98 Å", -0.01, "between the dislocations"], [1.2, -1.3, -6.5, "4 O at 1.92–1.94 Å", -0.1], [0.0, -0.1, 4.4, "4 O at 1.94–2.16 Å", -0.15]]}, "structures_in_r²SCAN": {"about": "Of the main states. Atoms are given in Å from the guest, with z along the line, and at the core y normal to {1-100}. The crystal's nearest neighbours are 1.97 Å apart. A Löwdin charge depends on its basis, and suits only a comparison of the two places.", "clean_core": {"period_ang": 5.21, "in_5.21_ang_of_line": {"rings_of_3_4_5_or_7_atoms": {}, "atoms_without_their_four_usual_neighbours": {"O bonded to 3 Zn": 1, "Zn bonded to 3 O": 1}}, "shortest_and_longest_bonds_ang": {"Zn–O": [1.86, 2.1]}, "least_and_greatest_bond_angle_deg": [86, 135]}, "at_the_core": {"ang_from_the_core's_middle": 2.0, "side": "away from the extra half-plane (stretched)", "clean_site's_Voronoi_volume_percent_over_the_crystal's": 3.1, "clean_site's_neighbours": {"O": 4}, "electron's_potential_energy_at_the_clean_site_over_the_far_atoms'_eV": -0.17, "nearest_atoms": "5 O at 2.10–2.16 Å", "ang_off_its_site": 0.23, "host_atoms_that_moved_over_0.3_bonds": 0, "Lowdin_charge_e": 1.57, "moment_added_to_the_cell_muB": 0.0, "atoms": ["Mg 0.00 0.00 0.00", "O 1.29 -1.56 -0.55", "O 0.02 0.05 2.11", "O -1.35 -1.57 -0.53", "O -1.74 1.14 -0.49", "O 1.75 1.16 -0.49", "Zn -0.02 -2.89 0.06", "O 0.02 0.05 -3.06", "Zn 1.28 -1.63 -2.48", "Zn -1.76 1.14 -2.48", "Zn 1.78 1.17 -2.48", "Zn -1.35 -1.70 -2.45", "Zn 1.27 -1.61 2.73", "Zn -1.73 1.12 2.74", "Zn 1.76 1.16 2.74", "Zn -1.71 3.02 0.10", "Zn 1.72 3.03 0.10", "Zn -1.35 -1.70 2.76", "O -0.02 -2.89 2.01"]}, "in_the_perfect_crystal": {"nearest_atoms": "4 O at 1.96–1.97 Å", "ang_off_its_site": 0.01, "host_atoms_that_moved_over_0.3_bonds": 0, "Lowdin_charge_e": 1.57, "moment_added_to_the_cell_muB": 0.0, "relaxation_volume_from_the_cell's_pressure_ang3": 0.0, "atoms": ["Mg 0.00 0.00 0.00", "O -1.61 -0.93 -0.61", "O 0.00 1.86 -0.61", "O 1.61 -0.93 -0.61", "O 0.00 0.00 1.97", "Zn 1.63 -0.94 -2.59", "Zn 0.00 1.88 -2.59", "Zn -1.63 -0.94 -2.59", "O 0.00 0.00 -3.21", "Zn 1.61 -0.93 2.62", "Zn 0.00 1.86 2.62", "Zn -1.61 -0.93 2.62", "Zn 1.61 2.81 0.01", "Zn 3.24 -0.01 0.01", "Zn -3.24 -0.01 0.01", "Zn -1.61 2.81 0.01", "Zn -1.62 -2.80 0.01", "Zn 1.62 -2.80 0.01"]}}, "run_times": ["r²SCAN relaxation of the host alone in the dipole's cell, with a search for lower electronic states, in our DFT code (680 atoms): 58 s on one H100.", "a search of a defect's sites and shapes, with the learned potential PET-MAD, 2 runs (672 to 680 atoms): 181 to 193 s each on 16 vCPUs (AMD EPYC, Intel Xeon).", "r²SCAN relaxation of the defect in the dipole's cell, with a search for lower electronic states, in our DFT code, 12 runs (680 atoms): 41 to 128 s each on one H100.", "relaxations with a learned potential, and not DFT, 6 runs (672 to 680 atoms): 3 to 11 s each on one shared H100.", "r²SCAN relaxation of the host after the guest has left, in the dipole's cell, with a search for lower electronic states, in our DFT code (680 atoms): 44 s on one H100.", "HSE06 single point of the defect in the dipole's cell, with a search for lower electronic states, in our DFT code, 2 runs (680 atoms): 90 to 91 s each on one H100.", "HSE06 single point of the host alone in the dipole's cell, with a search for lower electronic states, in our DFT code (680 atoms): 89 s on one H100.", "r²SCAN relaxation of carriers that the clean core traps, in the dipole's cell, with a search for lower electronic states, in our DFT code, 9 runs (680 atoms): 41 to 124 s each on one H100.", "dielectric-dependent r²SCAN hybrid single point of the defect in the dipole's cell, with a search for lower electronic states, in our DFT code (680 atoms): 113 s on one H100.", "dielectric-dependent r²SCAN hybrid single point of the host alone in the dipole's cell, with a search for lower electronic states, in our DFT code (680 atoms): 114 s on one H100.", "r²SCAN relaxation of the host alone in the perfect supercell, with a search for lower electronic states, in our DFT code (672 atoms): 620 s on 32 vCPUs (AMD EPYC).", "r²SCAN relaxation of the defect in the perfect supercell, with a search for lower electronic states, in our DFT code, 3 runs (672 atoms): 41 to 44 s each on one H100.", "HSE06 single point of the defect in the perfect supercell, with a search for lower electronic states, in our DFT code (672 atoms): 93 s on one H100.", "HSE06 single point of the host alone in the perfect supercell, with a search for lower electronic states, in our DFT code (672 atoms): 86 s on one H200.", "dielectric-dependent r²SCAN hybrid single point of the defect in the perfect supercell, with a search for lower electronic states, in our DFT code (672 atoms): 118 s on one H100.", "dielectric-dependent r²SCAN hybrid single point of the host alone in the perfect supercell, with a search for lower electronic states, in our DFT code (672 atoms): 106 s on one H200."]}